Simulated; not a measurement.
{"formula": "TlEuMo2O8", "space_group": "P4/nnc", "property": "Bader charges", "method": {"name": "r²SCAN, with Bader's analysis of the density", "program": "our DFT code", "known_error": "In our tests on over 100 crystals, our DFT code's and VASP's mean charges of an element differed by 0.01 e in the median, and by about 0.3 e at most, in perchlorates, where our DFT code's match a calculation with all the electrons."}, "notes": ["A Bader charge is not an oxidation state: in a salt it's usually smaller, and in an alloy it also counts how the atoms share the space.", "Our own script averages the atoms' charges, and gives any maximum of the density on a bond between two like atoms of a non-metal or metalloid to those atoms.", "The values leave out spin–orbit coupling.", "The remaining notes are on the crystal's structure and ground state.", "r²SCAN puts Eu's filled 4f levels too high, which narrows the gap of a compound of divalent Eu or closes it, and its volume can be 5% too small. It also binds trivalent Eu too weakly, by about 0.6 eV for each Eu atom beyond its usual error, in our test against measurement.", "Beside the open 4f shell of trivalent Ce, Eu or Yb, the gap in r²SCAN usually opens at the 4f levels, and was 4 to 8 times too narrow in our tests on five oxides.", "r²SCAN can choose the wrong magnetic order, or give one to a crystal that really has none."], "caution": "The crystal's structure or ground state is in some doubt; see the notes after the results.", "values": {"mean_charges_e": {"Tl": 0.84, "Eu": 2.23, "Mo": 2.73, "O": -1.07}, "mean_basin_volumes_Å3": {"Tl": 29.2, "Eu": 14.7, "Mo": 10.6, "O": 15.1}}, "structure": {"origin_choice": 2, "cell": {"a": 6.261, "c": 9.482}, "sites": [["Tl", "2a", 0.25, 0.25, 0.25], ["Eu", "2b", 0.25, 0.25, 0.75], ["Mo", "4d", 0.25, 0.75, 0], ["O", "16k", 0.0537, 0.637, 0.1116]], "relaxed_in": "r²SCAN", "starting_structure": "a calculated one from the Materials Project"}, "ground_state": {"method": "r²SCAN", "program": "our DFT code", "energy_above_hull_meV_per_atom": 0, "magnetic_order": "ferromagnetic", "kind_of_order_is_decided_in_this_method": false}, "notes_on_the_results": {"notes": ["The remaining notes are on the crystal's structure and ground state.", "Its Eu has a moment of about 6 μB, which marks it as trivalent, or nearly so. The real trivalent ion has no moment in its ground state, since its orbital moment, which is left out here, cancels its spin. r²SCAN also puts its one empty majority-spin 4f level at or just above the Fermi level, which closes any real gap or makes it far too narrow.", "The magnetic order is undecided, since the lowest states are too close to rank with confidence.", "The gap depends on the order: in r²SCAN and on the same k-points, another state, with opposed spins and no net moment, has a gap that is 0.16 eV wider."]}, "run_times": {"this_property": ["Our DFT code, r²SCAN single point with Bader charges (24 atoms, 108 k-points, spin-polarised): 37 s on 16 vCPUs (AMD EPYC)."]}}